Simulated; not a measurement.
{"formula": "Mg2Ru2SnGe", "space_group": "P4mm", "property": "Mössbauer parameters", "of": {"nucleus": "119Sn"}, "method": {"name": "r²SCAN", "program": "dft", "known_error": "In our tests its isomer shifts missed 27 measured ones by 0.12 mm/s on average, and its splittings were typically a quarter off, and too large for tin(II)."}, "notes": ["The parameters are for atoms at rest. Velocities are for the γ ray of 23.87 keV. The splitting has the sign of eQVzz, for the excited level's tabulated quadrupole moment Q of −132 mb (Stone, IAEA, INDC(NDS)-0833, 2021).", "The isomer shift is against CaSnO₃ or SnO₂, from the density at the nucleus by a straight line that is fitted to the measured shifts of 27 sites. How well it ranks similar crystals hasn't been tested.", "Spin–orbit coupling is left out, which can move the gradients at and beside Sn. In our tests it moved some heavy elements' by next to nothing, and Bi's in Bi₂Se₃ by over half."], "structure": {"cell": {"a": 4.257, "c": 6.173}, "sites": [["Mg", "1a", 0, 0, 0], ["Mg", "1b", 0.5, 0.5, 0.4107], ["Ru", "2c", 0.5, 0, 0.7179], ["Sn", "1a", 0, 0, 0.4603], ["Ge", "1b", 0.5, 0.5, 0.9254]], "relaxed_in": "r²SCAN", "starting_structure": "a calculated one from the Open Quantum Materials Database"}, "values": {"sites": {"Sn": {"isomer_shift_mm_per_s": 1.67, "quadrupole_splitting_mm_per_s": 0.71, "Vzz_1e21_V_per_m2": -8.58, "asymmetry": 0, "Vzz_axis": "along c (towards a neighbouring Mg)"}}}, "ground_state": {"method": "r²SCAN", "program": "dft", "energy_above_hull_meV_per_atom": 16, "magnetic_order": "none"}, "notes_on_the_results": {"notes": ["By Löwdin's projections, Sn's valence shell holds 1.52 s and 3.32 p electrons, of which the p orbital along the axis of Vzz holds 1.21 electrons, and the two across it 1.06 each on average. These counts move charge from anions to cations, so they compare only between sites with like neighbours, and to about 0.03 electron. In our tests an imbalance of under 0.2 electron followed the gradient poorly. In a few test crystals an s electron was worth about +3.6 mm/s of shift, and a p electron −0.4."]}, "run_times": {"this_property": ["r²SCAN single point with electric field gradients (6 atoms, 3,528 k-points): 17 s on 16 vCPUs (AMD EPYC).", "r²SCAN single point with electric field gradients (6 atoms, 1,694 k-points): 27 s on 4 vCPUs (AMD EPYC).", "r²SCAN single point (6 atoms, 768 k-points): 17 s on 4 vCPUs (AMD EPYC).", "Together these used 7.5 vCPU-minutes."]}}